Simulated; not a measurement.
{"formula": "LaB3O6", "space_group": "C2/c", "property": "lattice thermal conductivity", "of": {"temperature_K": 300}, "method": {"name": "the phonons' Boltzmann equation with three-phonon, four-phonon and isotope scattering, and wave-like tunnelling between branches, on forces from r²SCAN", "program": "The DFT code, phono3py 4.13 and FourPhonon 1.3, with our own scripts for the force constants", "known_error": "In our test of r²SCAN near 300 K on 44 crystals that are bonded in three dimensions, it lay typically 13% above single crystals' measured values and 50% above polycrystals', and one in ten was off by a factor of 2."}, "notes": ["The conductivity is a mean over directions, for the perfect lattice as it is at 0 K, whether or not that survives to this temperature.", "The force constants were fitted to the forces in 70 randomly displaced supercells, with Born charges found by perturbation theory with r²SCAN.", "The strongest bonds set the cubic forces' share, which says little of a loosely held atom.", "The carriers' medians are weighted by the heat that each mode carries, and that of the free path needn't be the product of the other two. These medians follow whichever modes still carry the heat, so more scattering can raise them.", "The carriers' speed along a direction is only its part that way, and the figures that name no direction are of the mean.", "Branches are counted from the lowest at each wavevector.", "The phonons' mesh has 350 wavevectors, and a listed mode's share of the heat is that of all its equivalent wavevectors together. The modes nearest Γ also stand for the longer waves that the mesh misses, so their shares, and those of the lowest frequencies, depend on the mesh.", "Tunnelling between branches is in the conductivity, and is left out of the shares of the heat and of the medians.", "The grains' walls are taken to scatter every phonon. The values by axis within one grain have the bulk crystal's tunnelling.", "An element's sites are numbered in the order in which the structure lists them.", "Wavevectors q are in the reciprocal axes of the conventional cell.", "The remaining notes are on the crystal's structure and ground state.", "The gap in r²SCAN is typically 20 to 30% too narrow, by our tests."], "values": {"conductivity_W_per_m_K": 5.7, "conductivity_by_axis_W_per_m_K": {"a": 7.0, "b": 3.5, "c": 3.5}, "principal_conductivities_W_per_m_K": [3.4, 3.5, 10], "isotopically_pure_conductivity_W_per_m_K": 5.8, "conductivity_in_100_nm_grains_W_per_m_K": 4.6, "conductivity_by_axis_within_one_100_nm_grain_W_per_m_K": {"a": 5.7, "b": 2.7, "c": 2.7}, "frequency_below_which_heat_is_carried_in_100_nm_grains_cm-1": {"50%": 111, "90%": 627}, "percent_of_heat_by_the_lowest_three_branches_in_100_nm_grains": 50, "lattice_thermal_diffusivity_mm2_per_s": 2.5, "isochoric_heat_capacity_MJ_per_m3_K": 2.25, "heat_carriers": {"median_free_path_nm": 14, "median_speed_km_per_s": 3.5, "median_lifetime_ps": 4.6, "percent_of_heat_capacity_that_carries_half_the_heat": 2.0}, "heat_carriers_along_the_best_direction": {"median_speed_km_per_s": 3.1, "median_lifetime_ps": 2.7, "percent_of_heat_capacity_that_carries_half_the_heat": 3.4}, "heat_carriers_along_the_worst_direction": {"median_speed_km_per_s": 2.5, "median_lifetime_ps": 6.3, "percent_of_heat_capacity_that_carries_half_the_heat": 0.61}, "frequency_below_which_heat_is_carried_cm-1": {"50%": 86, "90%": 600}, "percent_of_heat_by_frequency_cm-1": {"0 to 100": 57, "100 to 200": 14, "200 to 300": 8, "300 to 400": 4, "400 to 500": 4, "500 to 600": 3, "600 to 700": 5, "over 700": 5}, "percent_of_heat_by_branch": {"1": 20, "2": 23, "3": 16, "4": 3, "5": 2, "6": 1, "7 to 60": 35}, "modes_that_carry_the_most_heat": [{"branch": 3, "at": "q = (1/5, 0, 0)", "equivalent_wavevectors": 2, "frequency_cm-1": 70, "speed_km_per_s": 7.4, "lifetime_ps": 13, "percent_of_heat": 2.8}, {"branch": 2, "at": "q = (1/5, 0, −1/7)", "equivalent_wavevectors": 2, "frequency_cm-1": 28, "speed_km_per_s": 4.7, "lifetime_ps": 34, "percent_of_heat": 2.7}, {"branch": 3, "at": "q = (0, 0, 1/7)", "equivalent_wavevectors": 2, "frequency_cm-1": 64, "speed_km_per_s": 7.0, "lifetime_ps": 14, "percent_of_heat": 2.6}, {"branch": 2, "at": "q = (1/5, 1/5, 0)", "equivalent_wavevectors": 4, "frequency_cm-1": 48, "speed_km_per_s": 3.7, "lifetime_ps": 24, "percent_of_heat": 2.2}, {"branch": 2, "at": "q = (0, 0, 1/7)", "equivalent_wavevectors": 2, "frequency_cm-1": 40, "speed_km_per_s": 4.8, "lifetime_ps": 23, "percent_of_heat": 2.0}, {"branch": 3, "at": "q = (1/5, 0, −1/7)", "equivalent_wavevectors": 2, "frequency_cm-1": 46, "speed_km_per_s": 5.7, "lifetime_ps": 14, "percent_of_heat": 1.6}, {"branch": 3, "at": "q = (0, 1/5, 0)", "equivalent_wavevectors": 2, "frequency_cm-1": 61, "speed_km_per_s": 7.1, "lifetime_ps": 7.5, "percent_of_heat": 1.5}, {"branch": 3, "at": "q = (1/5, 1/5, −1/7)", "equivalent_wavevectors": 4, "frequency_cm-1": 67, "speed_km_per_s": 5.9, "lifetime_ps": 5.8, "percent_of_heat": 1.3}], "heat_capacity_weighted_anharmonic_linewidth_percent_of_frequency": 1.6, "cubic_forces_at_classical_thermal_displacements_percent_of_harmonic": 12, "four_phonon_percent_of_heat_carrying_phonons_scattering": 12, "tunnelling_percent_of_conductivity": 7}, "structure": {"cell": {"a": 9.943, "b": 8.177, "c": 6.515, "beta": 127.09}, "sites": [["La", "4e", 0, 0.1994, 0.25], ["B", "4e", 0, 0.7784, 0.25], ["B", "8f", 0.2264, 0.4304, 0.08], ["O", "8f", 0.1029, 0.3123, 0.9893], ["O", "8f", 0.1062, 0.1142, 0.7163], ["O", "8f", 0.2012, 0.4162, 0.4957]], "relaxed_in": "r²SCAN", "starting_structure": "a measured one from the Crystallography Open Database"}, "ground_state": {"method": "r²SCAN", "program": "dft", "energy_above_hull_meV_per_atom": 7, "magnetic_order": "none"}, "notes_on_the_results": {"notes": ["The direction of the lowest principal value lies 6° from c.", "The conductivity would be 16% higher without four-phonon scattering, and unchanged in the relaxation-time approximation.", "Our own correction for the longest sound waves, which phono3py's mesh samples poorly, gives 12% of the conductivity.", "Tunnelling isn't calculated again for the mean values without four-phonon scattering, with one isotope of each element and in grains, but is held at 0.42 W/(m K).", "By the fitted force constants, the lowest optical mode at Γ is 105 cm⁻¹, moving the atoms mostly along c, with 82% of its kinetic energy on La and 15% on O; and the lowest mode of the waves that double the cell, at the zone-boundary point q = (1, 0, 0), is 64 cm⁻¹, with 48% of its kinetic energy on O (20% on O3 and 17% on O2) and 48% on La.", "A separate calculation of its harmonic spectrum, by frozen waves, found no imaginary mode at its own wavevectors."]}, "run_times": {"this_property": ["Drawing of randomly displaced supercells: 2 s on 4 vCPUs (AMD EPYC).", "r²SCAN single point, 68 runs: from 6 s (60 atoms, 2×2×2 k-mesh) to 21 s (100 atoms, 2×2×2 k-mesh) on 16 vCPUs, summing to 13 min.", "r²SCAN single point, 6 runs (60 atoms, 4 k-points): 14 to 20 s each on 4 vCPUs (AMD EPYC), summing to 1.7 min.", "r²SCAN DFPT permittivity and Born charges with their ground state (20 atoms, 48 k-points, further k-points of its own for the field's response): 9 s on 16 vCPUs (AMD EPYC).", "phono3py and FourPhonon, phonon Boltzmann transport with three-phonon scattering and randomly sampled four-phonon processes, after a fit of force constants to given forces (20 atoms, 350 three-phonon q-points): 4.8 min on 16 vCPUs (AMD EPYC).", "Together these used 5.0 vCPU-hours."]}}